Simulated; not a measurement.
{"formula": "SrB2S4", "space_group": "R-3", "property": "Seebeck coefficient against doping and temperature", "of": {"carriers": "electrons"}, "method": {"name": "Boltzmann equation at a constant relaxation time, on HSE06's bands with spin–orbit coupling, as our own script fitted them to its levels and r²SCAN's", "program": "The DFT code and BoltzTraP2 26.3.1", "known_error": "In our only tests with gaps over 1 eV in r²SCAN, on three oxides and TiCoSb, whose gaps reach 2.2 eV, it fell short of all 14 measured coefficients, typically by a third."}, "notes": ["BoltzTraP2 interpolated the bands from 168 k-points that symmetry leaves distinct, and misses further points near the edges by about 3 meV.", "Each mass is that of one parabolic band with as many electrons and the same conductivity or Seebeck coefficient.", "The values without an axis are for grains of all orientations side by side.", "While one sign of carrier conducts, the coefficient depends on how the relaxation time changes with energy, and not on its length. The second set of values has scattering in proportion to the density of states, which in doped crystals missed measurements by more, nearly always falling short, and sometimes had the wrong sign.", "The highest power factor is sought among the dopings of 10¹⁷ to 10²¹ per cm³ that give the coefficient the carriers' own sign, and leave the Fermi level within 0.5 eV of the gap.", "Doping only moves the Fermi level in the static crystal's bands, which is crude at 10²¹ per cm³. Phonon drag and polarons are left out, and whether the crystal can be so doped or so heated isn't calculated.", "The remaining notes are on the crystal's structure and ground state.", "A real form can lie above another if it is made at high pressure or temperature. DFT can also misrank two forms, as r²SCAN puts rutile above anatase, and hcp Co above bcc.", "The gap in r²SCAN is typically 20 to 30% too narrow, by our tests."], "structure": {"cell": {"a": 8.687, "c": 21.778}, "sites": [["Sr", "3a", 0, 0, 0], ["Sr", "6c", 0, 0, 0.1937], ["B", "18f", 0.0333, 0.2159, 0.5816], ["S", "18f", 0.0353, 0.2305, 0.4146], ["S", "18f", 0.0437, 0.28, 0.9072]], "relaxed_in": "r²SCAN", "starting_structure": "a measured one from the Crystallography Open Database"}, "values": {"net_doping_per_cm3": [1e+18, 1e+19, 1e+20, 1e+21], "seebeck_coefficient_microvolt_per_K": {"300 K": [-670, -472, -276, -100], "600 K": [-739, -541, -343, -148], "900 K": [-769, -571, -373, -174]}, "seebeck_coefficient_with_scattering_by_density_of_states_microvolt_per_K": {"300 K": [-617, -419, -225, -70], "600 K": [-708, -510, -313, -131], "900 K": [-754, -556, -358, -167]}, "seebeck_coefficient_by_axis_microvolt_per_K": {"a": {"300 K": [-669, -471, -275, -98], "600 K": [-737, -539, -341, -146], "900 K": [-769, -570, -372, -173]}, "c": {"300 K": [-672, -474, -278, -103], "600 K": [-743, -544, -346, -152], "900 K": [-771, -573, -374, -174]}}, "conductivity_over_relaxation_time_1e18_per_ohm_m_s": {"300 K": [0.018, 0.18, 1.7, 14], "600 K": [0.013, 0.13, 1.3, 11], "900 K": [0.01, 0.1, 1.0, 9.0]}, "conductivity_over_relaxation_time_by_axis_1e18_per_ohm_m_s": {"a": {"300 K": [0.018, 0.18, 1.7, 13], "600 K": [0.012, 0.12, 1.2, 11], "900 K": [0.0098, 0.098, 0.97, 8.6]}, "c": {"300 K": [0.018, 0.18, 1.8, 14], "600 K": [0.014, 0.14, 1.3, 12], "900 K": [0.011, 0.11, 1.1, 9.7]}}, "fermi_level_above_the_conduction_band_bottom_eV": {"300 K": [-0.14, -0.08, -0.02, 0.06], "600 K": [-0.34, -0.23, -0.1, 0.04], "900 K": [-0.56, -0.38, -0.2, 0.0]}, "conductivity_mass_in_electron_masses": {"300 K": [1.6, 1.6, 1.6, 2.1], "600 K": [2.2, 2.2, 2.2, 2.6], "900 K": [2.8, 2.8, 2.8, 3.1]}, "seebeck_mass_in_electron_masses": {"300 K": [3.9, 3.9, 3.9, 3.6], "600 K": [3.4, 3.4, 3.3, 3.0], "900 K": [2.8, 2.8, 2.8, 2.5]}, "highest_power_factor_over_relaxation_time_1e10_W_per_m_K2_s": {"300 K": 17, "600 K": 25, "900 K": 27}, "doping_at_that_power_factor_per_cm3": {"300 K": 4e+20, "600 K": 6e+20, "900 K": 8e+20}, "seebeck_coefficient_at_that_power_factor_microvolt_per_K": {"300 K": -168, "600 K": -187, "900 K": -194}, "gap_of_these_bands_eV": 3.93}, "ground_state": {"method": "r²SCAN", "program": "dft", "energy_above_hull_meV_per_atom": 13, "magnetic_order": "none"}, "notes_on_the_results": {"notes": ["The bands are r²SCAN's, corrected by a fit to HSE06's own levels at 34 k-points. Near the edges the fit misses a point that is left out of it by about 6 meV, on average.", "The bands have a gap of 3.93 eV, against a gap of 3.31 eV in r²SCAN with spin–orbit coupling.", "Within 0.3 eV of their bottom, the conduction bands have minima at the zone-boundary point k = (0, 0.5, 1) (3 valleys), at Γ (one valley, 0.10 eV higher) and at a point near k = (0.15, 0.45, 0.8) (6 valleys, 0.12 eV higher). Here k is in the reciprocal axes of the conventional cell. Valleys with a barrier of under 15 meV between them count as one.", "The remaining notes are on the crystal's structure and ground state.", "The crystal lies 13 meV per atom above another structure of this formula, a measured one (COD 4027828) in space group P2_1/c."]}, "run_times": {"this_property": ["r²SCAN+SOC single point with band energies, 7 runs (21 atoms, 3×3×3 k-mesh): from 11 s (bands at 4 k-points) to 95 s (bands at 66 k-points) on 16 vCPUs (Intel Xeon), summing to 5.1 min.", "Gaussian-process model of a hybrid's correction to the bands, 3 runs: 1 to 3 s each on 4 vCPUs (AMD EPYC), summing to 6 s.", "HSE06+SOC single point with band energies, 2 runs (21 atoms, 2×2×2 k-mesh, light settings): 6.7 min (bands at 12 k-points) and 8.0 min (bands at 18 k-points) on 16 vCPUs (Intel Xeon).", "BoltzTraP2, band interpolation and Boltzmann transport (21 atoms, 16 bands, 168 irreducible k-points): 4 s on 4 vCPUs (AMD EPYC).", "BoltzTraP2, band interpolation and search for valleys (21 atoms, 16 bands, 168 irreducible k-points): 2 s on 4 vCPUs (AMD EPYC).", "Together these used 5.3 vCPU-hours."]}}